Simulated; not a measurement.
{"formula": "FePtInO6", "space_group": "P4_2nm", "property": "magnetocrystalline anisotropy and orbital moments", "method": {"name": "r²SCAN with spin–orbit coupling, by second variation with a local stand-in for r²SCAN's exchange–correlation kernel in the spins' response", "program": "dft", "known_error": "Our tests hardly cover such a crystal, and so don't give its error."}, "notes": ["In the calculated order, spins are parallel out to 3.16 Å, and opposed in half of the Fe–Pt pairs at 3.66 Å and in all of the Fe–Fe pairs at 4.65 Å. The real crystal's pattern can be another.", "Orbital moments are means over a site's atoms, within atomic spheres, in second variation, and positive where parallel to the atom's spin.", "With so heavy an element, second variation can be a third off a self-consistent result.", "With 4d and 5d ions we have set three insulators against measurements, whose sizes are uncertain by a factor of two or three. For SrRu₂O₆ and NaOsO₃ r²SCAN gave the measured easy axis, but a smaller size, by up to about five times, or fifteen with canting left out. For (NH₄)₂ReF₆, with rubidium standing in for its ammonium, it gave about twice the size that a powder's susceptibility suggests, and the other sign.", "The finest k-mesh has 256 points, with 222 empty bands and a smearing of 0.05 eV.", "The anisotropy is for 0 K, and includes the dipolar energy. We haven't tested the orbital moments against measurements.", "An element's sites are numbered as they come in the structure.", "The remaining notes are on the crystal's structure and ground state.", "The magnetic orders were compared without spin–orbit coupling, which is strong on Pt, and can change which is lowest.", "r²SCAN+U can choose the wrong magnetic order, or give one to a crystal that really has none."], "caution": "Some of these results are doubtful; see the notes after them.", "structure": {"cell": {"a": 4.652, "c": 9.524}, "sites": [["Fe", "2a", 0, 0, 0], ["Pt", "2a", 0, 0, 0.3323], ["In", "2a", 0, 0, 0.6646], ["O", "4c", 0.1818, 0.1818, 0.1676], ["O", "4c", 0.1998, 0.1998, 0.4866], ["O", "4c", 0.2098, 0.2098, 0.8384]], "relaxed_in": "r²SCAN+U (U = 2.5 eV on Fe)", "starting_structure": "a calculated one from the Alexandria database"}, "values": {"anisotropy_constant_MJ_per_m3": 8.04, "anisotropy_energy_meV_per_magnetic_atom": 2.6, "easy_axis": "c", "direction_is_clear_of_the_known_error": null, "orbital_moments_μB": {"spins along c": {"Fe": 0.019, "Pt": 0.064, "O1": 0.011, "O2": 0.009, "O3": 0.019}, "spins along a": {"Fe": 0.014, "Pt": 0.056, "O1": 0.007, "O2": 0.007, "O3": 0.007}}}, "ground_state": {"method": "r²SCAN+U", "program": "dft", "energy_above_hull_meV_per_atom": 189, "magnetic_order": "antiferromagnetic"}, "notes_on_the_results": {"notes": ["These values may be far off, even in sign, since it is an insulator whose Pt has 3 of one spin's d orbitals, and 2 of the other's, over 80% full.", "Spin–orbit coupling is added to the collinear state by second variation. In r²SCAN the spin moments within atomic spheres are Fe ±3.59, Pt ±0.40, O1 ±0.14, O2 ±0.10, O3 ±0.18 μB. This calculation leaves out the U, so its moments and gap differ from the ground state's. The magnetic atoms are taken to be those of Fe and Pt. Without spin–orbit coupling, and on a rough k-mesh, the gap is about 0.1 eV.", "The easy axis comes out as c. Spins at right angles to it, along a, cost 2.59 meV per magnetic atom more, so K = 8.04 MJ/m³, to within about 0.02 from the k-points and their smearing.", "In meV per magnetic atom, the energy along a less that along c is made of +2.57 from spin–orbit coupling in second variation and +0.01 from the dipolar fields of every atom's moment, an anion's too (without a sample's shape). Half the change in each element's spin–orbit energy is Fe −0.16, Pt +3.48, In −0.02, O +0.10. That splits what two elements cause together equally between them, and would add up to the first part if second order were exact.", "The remaining notes are on the crystal's structure and ground state.", "The ground state's band edges weren't searched for again with spin–orbit coupling, so its gap with that may be too wide.", "The crystal has moments on Pt, which has no U, and in our tests on such compounds so narrow a gap in r²SCAN+U was typically a seventh of HSE06's."]}, "run_times": {"this_property": ["r²SCAN single point with force-theorem magnetic anisotropy, 2 runs (36 atoms, 32 k-points, spin-polarised): 83 s and 6.2 min (256-point k-mesh for the non-self-consistent bands) on 16 vCPUs (AMD EPYC).", "pymatgen, Ewald sums of magnetic dipoles: 2 s on 4 vCPUs (AMD EPYC).", "Together these used 2.0 vCPU-hours."]}}